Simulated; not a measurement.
{"formula": "TiNbSnB", "space_group": "P-6m2", "property": "orbital make-up of the electronic states", "method": {"name": "r²SCAN, with Löwdin's projections of the states", "program": "our DFT code", "known_error": "In our tests on 61 crystals, our DFT code and VASP agreed within 0.05 eV on a centre and 1 point on a share nine times in ten, but another choice of orbitals often changes a share by 10 to 60% of itself, and typically moves a centre by 0.1 eV, or by 0.3 for an early metal's d and 0.7 for a metal's p."}, "notes": ["Our DFT code projects the states on free atoms' orbitals, made orthogonal by Löwdin's method, and our own script averages over energy, so counts and shares are approximate.", "A shell's centre is the mean energy of the middle 80% of its filled states, over all its element's atoms, and its marks are the means around their 10% and 90% points. Its count includes its share of the bonds, so a formally empty shell has one too.", "Energies are from the Fermi level, and states are counted down to −17 eV. A shell may have gaps between its marks, so its centre is a mean and needn't be a level. Weight in a distant band can pull a mark far out, and the centre too.", "Densities of states are of both spins, and are converged to about 5%, except beside narrow peaks and in dips. Those at the Fermi level are averaged over about 0.1 eV, so beside a steep edge they take in its tail.", "The rest of the states lies in shells that aren't named, such as most elements' outer s, or in no orbital, as between the atoms. Most metals' empty p shells aren't projected on, so their neighbours' counts and shares take in part of that weight.", "These states are calculated without spin–orbit coupling, which would split Sn 5p."], "structure": {"cell": {"a": 3.259, "c": 14.018}, "sites": [["Ti", "2g", 0, 0, 0.3363], ["Nb", "2h", "1/3", "2/3", 0.1643], ["Sn", "1a", 0, 0, 0], ["Sn", "1d", "1/3", "2/3", 0.5], ["B", "2i", "2/3", "1/3", 0.2532]], "relaxed_in": "r²SCAN", "starting_structure": "a calculated one from the Open Quantum Materials Database"}, "values": {"filled_shells": {"Ti 3d": {"electrons_per_atom": 2.8, "centre_eV": -1.99, "lower_mark_eV": -5.2, "upper_mark_eV": -0.6}, "Nb 4d": {"electrons_per_atom": 4.2, "centre_eV": -2.69, "lower_mark_eV": -6.2, "upper_mark_eV": -0.8}, "Sn 5s": {"electrons_per_atom": 1.4, "centre_eV": -7.66, "lower_mark_eV": -10.4, "upper_mark_eV": -3.4}, "Sn 5p": {"electrons_per_atom": 2.7, "centre_eV": -3.3, "lower_mark_eV": -7.7, "upper_mark_eV": -1.4}, "B 2p": {"electrons_per_atom": 2.5, "centre_eV": -2.65, "lower_mark_eV": -4.4, "upper_mark_eV": -1.5}}, "states_at_the_fermi_level_per_eV_per_atom": 0.35, "mean_states_per_eV_per_atom_in_ranges_from_the_fermi_level": {"−1.5 to 0 eV": 0.41, "−0.3 to 0 eV": 0.3, "0 to 0.3 eV": 0.45, "0 to 1.5 eV": 0.65}, "shares_at_the_fermi_level_percent": {"Ti 3d": 45, "Nb 4d": 35, "Sn 5p": 11, "B 2p": 3, "Sn 5s": 1, "the rest": 4}, "states_at_the_fermi_level_per_eV_per_atom_of_its_element": {"Ti 3d": 0.63, "Nb 4d": 0.49, "Sn 5s": 0.013, "Sn 5p": 0.15, "B 2p": 0.048}}, "ground_state": {"method": "r²SCAN", "program": "our DFT code", "energy_above_hull_meV_per_atom": 72, "magnetic_order": "none"}, "notes_on_the_results": {"notes": ["Within 1.5 eV of the Fermi level the density of states, per eV and atom and averaged over about 0.1 eV, is highest (0.96) at +1.30 eV. Within 1.5 eV of the Fermi level it is lowest (0.29) at −0.20 eV."]}, "run_times": {"this_property": ["Our DFT code, r²SCAN single point with density of states (8 atoms, 507 k-points, 2,645-point k-mesh for the density of states): 56 s on 4 vCPUs (AMD EPYC)."]}}